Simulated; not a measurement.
{"material": "TiB₂ on ZnO(0001)", "family": "contacts to zinc oxide and gallium oxide", "design": {"semiconductor": "ZnO", "face": "(0001)", "contact": "TiB2"}, "name": "TiB₂ on ZnO(0001)", "semiconductor": "ZnO", "semiconductor_face": "(0001)", "contact": "TiB2", "contact_structure": "AlB₂ type", "contact_space_group": "P6/mmm", "spin": "none, so any magnetic order is left out", "terminating_element": null, "segregated_element": null, "method": "Periodic cells of alternating semiconductor and contact, each with two interfaces and its own orientation of the contact, which takes the strain. The learned potential PET-MAD chose each cell's endings and arrangement. Our DFT code then relaxed all but the semiconductor's middle in r²SCAN (PAW, 480 eV). A barrier joins r²SCAN's Fermi level to the bulk's HSE06 band edges through the electrostatic potential in that middle, with spin–orbit coupling in the valence edge. It is the named face's, and the interface energy is the mean of that face's and the opposite one's. The interface energy is against the bulk semiconductor and the strained contact, whose strain energy is the learned potential's, at the chemical potentials given, which are in the middle of any range that is left free, and against the pure element for any added atoms. That with no reservoir has each cell at the potentials that favour it least, of those that the two crystals allow. A relaxation has settled once its forces are under 0.12 eV/Å and the next step promises under 0.03 eV, or once they are under 0.35 eV/Å and two steps have gained under 0.03 eV.", "check_against_measurements": {"summary": "This method failed its comparison with measurements on such contacts. Against published electron barriers of 28 contacts on ZnO and β-Ga₂O₃, it was 0.57 eV off (root mean square), and 0.28 eV too low on average. The difference between two contacts was 0.75 eV off, which is worse than the 0.25 eV of predicting none, as it makes barriers vary with the metal far more than measured ones do. Compounds and interface energies are unchecked. That comparison came before the search was made to favour stoichiometric faces, and a rerun of most of its cases was still worse than predicting none. The calculated gaps of ZnO and β-Ga₂O₃ are only 2.50 and 4.19 eV, against a measured 3.35 (as quoted in Allen's thesis, University of Canterbury, 2008) and 4.88 (as quoted by Mock et al., Physical Review B 96, 245205, 2017), so hole barriers are probably too low. So these values are this method's, and aren't known to be a real contact's.", "properties": {}}, "notes": ["on this polar face the barrier is rough, as the potential's slope in the semiconductor's middle is followed in a straight line to the face", "every interface is clean and at 0 K; the search lets the outer 3 to 4 Å of each crystal mix, which for a reactive metal can take up most or all of the contact, as that may be only 11 Å thick", "the search is short and can miss the lowest arrangement, and the barriers have no image lowering or band bending", "the k-mesh is shifted to leave out the zone's centre, so states at a band's very edge aren't sampled; a negative barrier means that the Fermi level lies in the band, and its size is rough", "VASP supplied the band edges' small steps from the k-mesh to the true extrema, and the spin–orbit shift", "in choosing the cells, any more or less O than a stoichiometric face has was priced at whichever end of the semiconductor's range of chemical potentials favours it least", "the search could add or remove outer atoms, so the element that meets the contact needn't be the one that usually ends this face"], "caution": "Some of these results are doubtful; see the notes after them.", "electron_barrier_eV": -0.75, "hole_barrier_eV": 3.25, "hse06_band_gap_eV": 2.5, "interface_energy_J_per_m2": 0.12, "interface_energy_with_no_reservoir_J_per_m2": 2.42, "values_are": "means over the cells", "cells_without_a_result": 0, "barrier_standard_error_eV": 0.21, "barrier_standard_error_is": "from these cells' scatter", "chemical_potentials_against_the_elements_eV": {"Zn": -1.64, "O": -1.64, "Ti": -1.68, "B": -0.84}, "cells": [{"contact_face": "(10-11)", "contact_strains_percent": [3.2, -1.9], "area_angstrom2": 63.6, "formula": "B70O61Ti35Zn55", "electron_barrier_eV": -0.45, "hole_barrier_eV": 2.95, "interface_energy_J_per_m2": 0.83, "rough_electron_barrier_at_the_opposite_face_eV": -0.06, "k_mesh": [4, 4, 1], "largest_force_eV_per_angstrom": 0.05, "relaxation_settled": true, "thickest_mixed_layer_angstrom": 0.0, "contact_atoms": 105, "contact_atoms_over_3.6_angstrom_from_the_semiconductors": 59, "structure_from_the_learned_potential": {"lattice_angstrom": [[-1.619, 8.415, 0.0], [-6.478, -5.61, 0.0], [2.776, -2.684, 36.075]], "species": ["B", "B", "B", "B", "B", "Ti", "Ti", "Ti", "Ti", "Ti", "B", "B", "B", "B", "B", "B", "B", "B", "B", "B", "Ti", "Ti", "Ti", "Ti", "Ti", "B", "B", "B", "B", "B", "O", "O", "O", "O", "O", "O", "O", "Zn", "Zn", "Zn", "Zn", "Zn", "Zn", "O", "O", "O", "O", "O", "O", "O", "Zn", "Zn", "Zn", "Zn", "Zn", "Zn", "Zn", "O", "O", "O", "O", "O", "O", "O", "Zn", "Zn", "Zn", "Zn", "Zn", "Zn", "Zn", "O", "O", "O", "O", "O", "O", "O", "Zn", "Zn", "Zn", "Zn", "Zn", "Zn", "Zn", "O", "O", "O", "O", "O", "O", "O", "Zn", "Zn", "Zn", "Zn", "Zn", "Zn", "Zn", "O", "O", "O", "O", "O", "O", "O", "Zn", "Zn", "Zn", "Zn", "Zn", "Zn", "Zn", "O", "O", "O", "O", "O", "O", "O", "Zn", "Zn", "Zn", "Zn", "Zn", "Zn", "Zn", "O", "O", "O", "O", "Zn", "O", "Zn", "Zn", "O", "O", "Zn", "Zn", "Zn", "Zn", "O", "O", "O", "O", "O", "B", "B", "B", "B", "B", "Ti", "Ti", "Ti", "Ti", "Ti", "B", "B", "B", "B", "B", "B", "B", "B", "B", "B", "Ti", "Ti", "Ti", "Ti", "Ti", "B", "B", "B", "B", "B", "B", "B", "B", "B", "B", "Ti", "Ti", "Ti", "Ti", "Ti", "B", "B", "B", "B", "B", "B", "B", "B", "B", "B", "Ti", "Ti", "Ti", "Ti", "Ti", "B", "B", "B", "B", "B", "B", "B", "B", "B", "B", "Ti", "Ti", "Ti", "Ti", "Ti", "B", "B", "B", "B", "B"], "cartesian_positions_angstrom": [[-1.854, 6.978, -15.072], [-4.441, -3.109, -15.056], [-2.181, 0.81, -15.044], [-6.378, -0.88, -15.054], [-4.118, 3.062, -15.049], [-5.952, 1.468, -14.77], [-6.29, -4.706, -14.754], [-1.734, 3.152, -14.73], [-3.682, 5.399, -14.709], [-3.994, -0.774, -14.703], [-1.65, -0.697, -14.396], [-1.303, 5.469, -14.396], [-3.581, 1.576, -14.366], [-5.514, 3.829, -14.37], [-5.826, -2.368, -14.345], [-6.37, 3.091, -13.081], [-2.161, 4.74, -13.057], [-4.454, 0.818, -13.05], [-6.671, -3.106, -12.994], [-2.488, -1.448, -12.996], [-1.707, 7.099, -12.771], [-2.064, 0.904, -12.658], [-6.287, -0.738, -12.67], [-4.016, 3.125, -12.604], [-4.333, -2.99, -12.522], [-5.864, 1.568, -12.492], [-6.16, -4.635, -12.404], [-1.574, 3.284, -12.359], [-3.431, 5.553, -12.236], [-3.812, -0.563, -12.216], [-6.671, 0.999, -11.439], [-2.362, 2.556, -11.387], [-0.299, 0.249, -11.263], [-3.218, -0.064, -10.905], [-3.041, 5.643, -10.759], [-4.439, -3.041, -10.678], [-4.789, 2.931, -10.621], [-1.266, 4.608, -10.231], [-5.365, -1.447, -10.129], [-6.655, 2.605, -10.082], [-1.705, -0.944, -10.039], [-3.591, 1.598, -9.936], [-4.506, 4.668, -9.806], [-6.516, 1.94, -8.26], [-1.624, 4.667, -8.286], [-4.872, -0.965, -8.269], [-1.605, -0.934, -8.148], [-3.262, 1.816, -8.086], [-6.458, -3.728, -8.181], [-4.787, 4.681, -7.935], [-6.477, 0.032, -7.616], [-1.569, 2.777, -7.579], [-4.899, -2.834, -7.501], [-0.02, 0.097, -7.487], [-3.284, -0.084, -7.474], [-4.889, 2.77, -7.427], [-3.123, 5.616, -7.423], [-4.856, -2.792, -5.529], [-6.477, 0.01, -5.64], [-3.247, -0.01, -5.536], [-4.868, 2.79, -5.493], [-0.004, -0.002, -5.535], [-1.623, 2.813, -5.587], [-3.208, 5.618, -5.495], [-6.483, -3.729, -4.903], [-1.585, 4.66, -4.898], [-4.883, -0.929, -4.897], [-6.497, 1.85, -4.89], [-1.62, -0.924, -4.881], [-3.218, 1.872, -4.899], [-4.858, 4.683, -4.899], [-6.478, -3.74, -2.929], [-1.619, 4.675, -2.929], [-4.858, -0.935, -2.929], [-6.478, 1.87, -2.929], [-1.619, -0.935, -2.929], [-3.239, 1.87, -2.929], [-4.858, 4.675, -2.929], [-4.858, -2.805, -2.296], [-6.478, 0.0, -2.296], [-3.239, 0.0, -2.296], [-4.858, 2.805, -2.296], [0.0, 0.0, -2.296], [-1.619, 2.805, -2.296], [-3.239, 5.61, -2.296], [-4.858, -2.805, -0.316], [-6.478, 0.0, -0.316], [-3.239, 0.0, -0.316], [-4.858, 2.805, -0.316], [0.0, 0.0, -0.316], [-1.619, 2.805, -0.316], [-3.239, 5.61, -0.316], [-6.478, -3.74, 0.316], [-1.619, 4.675, 0.316], [-4.858, -0.935, 0.316], [-6.478, 1.87, 0.316], [-1.619, -0.935, 0.316], [-3.239, 1.87, 0.316], [-4.858, 4.675, 0.316], [-6.478, -3.74, 2.296], [-1.619, 4.675, 2.296], [-4.858, -0.935, 2.296], [-6.478, 1.87, 2.296], [-1.619, -0.935, 2.296], [-3.239, 1.87, 2.296], [-4.858, 4.675, 2.296], [-4.858, -2.805, 2.929], [-6.478, 0.0, 2.929], [-3.239, 0.0, 2.929], [-4.858, 2.805, 2.929], [0.0, 0.0, 2.929], [-1.619, 2.805, 2.929], [-3.239, 5.61, 2.929], [-4.85, -2.806, 4.91], [-6.49, 0.01, 4.918], [-3.226, 0.016, 4.942], [-4.845, 2.814, 4.907], [-0.011, 0.004, 4.939], [-1.632, 2.805, 4.95], [-3.248, 5.606, 4.941], [-6.466, -3.725, 5.499], [-1.621, 4.681, 5.513], [-4.864, -0.934, 5.455], [-6.458, 1.888, 5.49], [-1.622, -0.947, 5.515], [-3.263, 1.882, 5.549], [-4.871, 4.662, 5.534], [-6.44, 1.912, 7.47], [-4.87, -0.926, 7.442], [-4.897, 4.646, 7.524], [-6.429, -3.693, 7.514], [-4.897, 2.827, 8.352], [-3.304, 1.87, 7.581], [-3.266, -0.022, 8.015], [-4.819, -2.751, 8.124], [-1.629, -0.972, 7.573], [-1.594, 4.684, 7.549], [-6.465, -5.592, 7.969], [-1.634, 2.787, 8.022], [-3.27, 5.542, 8.102], [-6.457, 0.05, 8.022], [-5.777, 0.451, 9.894], [-7.728, 2.73, 9.927], [-1.53, 2.179, 9.935], [-3.399, 4.459, 9.92], [-3.793, -1.792, 9.869], [-4.379, 3.63, 10.708], [-2.4, 1.418, 10.835], [-4.652, -2.495, 10.849], [-2.073, 7.597, 10.875], [-6.596, -0.251, 10.886], [-6.14, 2.104, 11.172], [-4.218, -0.165, 11.211], [-6.48, -4.072, 11.217], [-1.946, 3.781, 11.236], [-3.896, 6.019, 11.228], [-3.781, 2.178, 11.482], [-5.727, 4.431, 11.478], [-1.853, -0.068, 11.493], [-6.051, -1.744, 11.494], [-1.512, 6.117, 11.511], [-4.619, 1.464, 12.853], [-6.557, 3.704, 12.855], [-2.677, -0.779, 12.873], [-6.881, -2.464, 12.876], [-2.355, 5.389, 12.875], [-4.189, 3.794, 13.203], [-2.247, 1.559, 13.234], [-1.921, 7.732, 13.245], [-6.449, -0.125, 13.245], [-4.504, -2.374, 13.231], [-6.022, 2.209, 13.54], [-4.083, -0.034, 13.548], [-6.343, -3.962, 13.554], [-1.808, 3.896, 13.564], [-3.755, 6.14, 13.56], [-2.664, 3.157, 14.917], [-4.604, 5.398, 14.916], [-6.87, 1.476, 14.916], [-4.927, -0.769, 14.919], [-0.717, 0.914, 14.92], [-6.438, 3.809, 15.248], [-6.764, -2.361, 15.255], [-2.556, -0.676, 15.254], [-2.232, 5.493, 15.257], [-4.499, 1.569, 15.247], [-4.065, 3.903, 15.593], [-4.387, -2.267, 15.595], [-1.796, 7.833, 15.597], [-6.331, -0.021, 15.598], [-2.122, 1.662, 15.596], [-4.92, 3.163, 16.945], [-5.244, -3.009, 16.946], [-2.653, 7.09, 16.947], [-7.188, -0.764, 16.948], [-2.978, 0.92, 16.946], [-0.602, 1.016, 17.287], [-2.545, 3.258, 17.288], [-4.811, -0.669, 17.282], [-4.485, 5.499, 17.285], [-6.756, 1.577, 17.286], [-6.323, 3.91, 17.626], [-6.648, -2.26, 17.629], [-2.436, -0.576, 17.624], [-2.113, 5.594, 17.629], [-4.381, 1.669, 17.625], [-7.182, 3.171, 18.981], [-1.025, 2.611, 18.988], [-3.292, -1.323, 18.97], [-2.964, 4.853, 18.986], [-5.241, 0.926, 18.973], [-2.859, 1.025, 19.316], [-4.8, 3.263, 19.321], [-7.073, -0.66, 19.317], [-5.123, -2.908, 19.31], [-2.535, 7.196, 19.319], [-0.488, 1.116, 19.664], [-2.431, 3.357, 19.669], [-4.698, -0.571, 19.643], [-4.368, 5.592, 19.658], [-6.644, 1.674, 19.657]]}, "structure_relaxed_in_r2scan": {"lattice_angstrom": [[-1.619, 8.415, 0.0], [-6.478, -5.61, 0.0], [2.841, -2.639, 36.06]], "species": ["B", "B", "B", "B", "B", "Ti", "Ti", "Ti", "Ti", "Ti", "B", "B", "B", "B", "B", "B", "B", "B", "B", "B", "Ti", "Ti", "Ti", "Ti", "Ti", "B", "B", "B", "B", "B", "O", "O", "O", "O", "O", "O", "O", "Zn", "Zn", "Zn", "Zn", "Zn", "Zn", "O", "O", "O", "O", "O", "O", "O", "Zn", "Zn", "Zn", "Zn", "Zn", "Zn", "Zn", "O", "O", "O", "O", "O", "O", "O", "Zn", "Zn", "Zn", "Zn", "Zn", "Zn", "Zn", "O", "O", "O", "O", "O", "O", "O", "Zn", "Zn", "Zn", "Zn", "Zn", "Zn", "Zn", "O", "O", "O", "O", "O", "O", "O", "Zn", "Zn", "Zn", "Zn", "Zn", "Zn", "Zn", "O", "O", "O", "O", "O", "O", "O", "Zn", "Zn", "Zn", "Zn", "Zn", "Zn", "Zn", "O", "O", "O", "O", "O", "O", "O", "Zn", "Zn", "Zn", "Zn", "Zn", "Zn", "Zn", "O", "O", "O", "O", "Zn", "O", "Zn", "Zn", "O", "O", "Zn", "Zn", "Zn", "Zn", "O", "O", "O", "O", "O", "B", "B", "B", "B", "B", "Ti", "Ti", "Ti", "Ti", "Ti", "B", "B", "B", "B", "B", "B", "B", "B", "B", "B", "Ti", "Ti", "Ti", "Ti", "Ti", "B", "B", "B", "B", "B", "B", "B", "B", "B", "B", "Ti", "Ti", "Ti", "Ti", "Ti", "B", "B", "B", "B", "B", "B", "B", "B", "B", "B", "Ti", "Ti", "Ti", "Ti", "Ti", "B", "B", "B", "B", "B", "B", "B", "B", "B", "B", "Ti", "Ti", "Ti", "Ti", "Ti", "B", "B", "B", "B", "B"], "cartesian_positions_angstrom": [[-1.885, 6.968, -15.062], [-4.46, -3.116, -15.043], [-2.205, 0.806, -15.036], [-6.401, -0.891, -15.045], [-4.142, 3.06, -15.034], [-5.973, 1.465, -14.748], [-6.311, -4.716, -14.737], [-1.75, 3.146, -14.702], [-3.71, 5.394, -14.698], [-4.019, -0.778, -14.698], [-1.673, -0.697, -14.374], [-1.326, 5.462, -14.38], [-3.603, 1.567, -14.359], [-5.537, 3.82, -14.363], [-5.852, -2.378, -14.346], [-6.384, 3.1, -13.074], [-2.174, 4.746, -13.038], [-4.483, 0.817, -13.052], [-6.689, -3.115, -13.004], [-2.501, -1.436, -12.986], [-1.731, 7.098, -12.769], [-2.081, 0.898, -12.652], [-6.296, -0.741, -12.671], [-4.037, 3.089, -12.61], [-4.354, -2.992, -12.544], [-5.868, 1.588, -12.457], [-6.153, -4.619, -12.365], [-1.56, 3.298, -12.307], [-3.433, 5.578, -12.221], [-3.85, -0.552, -12.177], [-6.7, 1.024, -11.435], [-2.374, 2.54, -11.401], [-0.296, 0.257, -11.246], [-3.181, -0.022, -10.897], [-3.069, 5.65, -10.739], [-4.445, -3.085, -10.677], [-4.773, 2.938, -10.6], [-1.262, 4.64, -10.253], [-5.324, -1.441, -10.198], [-6.642, 2.632, -10.085], [-1.684, -0.922, -10.062], [-3.557, 1.631, -9.937], [-4.51, 4.678, -9.789], [-6.512, 1.945, -8.258], [-1.618, 4.671, -8.292], [-4.858, -0.967, -8.294], [-1.599, -0.939, -8.164], [-3.253, 1.818, -8.074], [-6.454, -3.744, -8.135], [-4.786, 4.681, -7.911], [-6.46, 0.024, -7.645], [-1.562, 2.787, -7.585], [-4.895, -2.821, -7.514], [-0.017, 0.077, -7.476], [-3.277, -0.088, -7.493], [-4.881, 2.769, -7.43], [-3.117, 5.619, -7.43], [-4.854, -2.79, -5.524], [-6.472, 0.009, -5.65], [-3.246, -0.013, -5.542], [-4.868, 2.787, -5.488], [-0.003, -0.005, -5.518], [-1.622, 2.815, -5.578], [-3.203, 5.616, -5.492], [-6.48, -3.727, -4.913], [-1.577, 4.664, -4.904], [-4.881, -0.926, -4.904], [-6.493, 1.844, -4.895], [-1.623, -0.926, -4.884], [-3.216, 1.869, -4.907], [-4.855, 4.683, -4.909], [-6.478, -3.74, -2.929], [-1.619, 4.675, -2.929], [-4.858, -0.935, -2.929], [-6.478, 1.87, -2.929], [-1.619, -0.935, -2.929], [-3.239, 1.87, -2.929], [-4.858, 4.675, -2.929], [-4.858, -2.805, -2.296], [-6.478, 0.0, -2.296], [-3.239, 0.0, -2.296], [-4.858, 2.805, -2.296], [0.0, 0.0, -2.296], [-1.619, 2.805, -2.296], [-3.239, 5.61, -2.296], [-4.858, -2.805, -0.316], [-6.478, 0.0, -0.316], [-3.239, 0.0, -0.316], [-4.858, 2.805, -0.316], [0.0, 0.0, -0.316], [-1.619, 2.805, -0.316], [-3.239, 5.61, -0.316], [-6.478, -3.74, 0.316], [-1.619, 4.675, 0.316], [-4.858, -0.935, 0.316], [-6.478, 1.87, 0.316], [-1.619, -0.935, 0.316], [-3.239, 1.87, 0.316], [-4.858, 4.675, 0.316], [-6.478, -3.74, 2.296], [-1.619, 4.675, 2.296], [-4.858, -0.935, 2.296], [-6.478, 1.87, 2.296], [-1.619, -0.935, 2.296], [-3.239, 1.87, 2.296], [-4.858, 4.675, 2.296], [-4.858, -2.805, 2.929], [-6.478, 0.0, 2.929], [-3.239, 0.0, 2.929], [-4.858, 2.805, 2.929], [0.0, 0.0, 2.929], [-1.619, 2.805, 2.929], [-3.239, 5.61, 2.929], [-4.85, -2.809, 4.901], [-6.493, 0.007, 4.908], [-3.22, 0.017, 4.924], [-4.844, 2.807, 4.892], [-0.019, 0.004, 4.931], [-1.638, 2.805, 4.942], [-3.246, 5.607, 4.934], [-6.471, -3.723, 5.51], [-1.622, 4.679, 5.535], [-4.855, -0.929, 5.454], [-6.46, 1.892, 5.492], [-1.629, -0.948, 5.55], [-3.268, 1.878, 5.577], [-4.868, 4.653, 5.541], [-6.441, 1.92, 7.456], [-4.855, -0.909, 7.424], [-4.898, 4.626, 7.517], [-6.423, -3.69, 7.512], [-4.926, 2.818, 8.396], [-3.32, 1.869, 7.59], [-3.263, -0.014, 8.103], [-4.805, -2.734, 8.099], [-1.641, -0.986, 7.598], [-1.59, 4.676, 7.56], [-6.466, -5.593, 7.989], [-1.637, 2.774, 8.048], [-3.274, 5.519, 8.129], [-6.446, 0.058, 8.014], [-5.826, 0.412, 9.896], [-7.766, 2.709, 9.93], [-1.551, 2.16, 9.936], [-3.428, 4.452, 9.923], [-3.852, -1.833, 9.856], [-4.404, 3.624, 10.687], [-2.435, 1.393, 10.803], [-4.692, -2.513, 10.842], [-2.102, 7.579, 10.864], [-6.638, -0.274, 10.876], [-6.177, 2.08, 11.187], [-4.253, -0.192, 11.216], [-6.528, -4.1, 11.244], [-1.991, 3.753, 11.257], [-3.938, 5.98, 11.249], [-3.801, 2.165, 11.481], [-5.754, 4.417, 11.487], [-1.882, -0.088, 11.494], [-6.081, -1.764, 11.511], [-1.541, 6.098, 11.519], [-4.626, 1.46, 12.852], [-6.57, 3.699, 12.857], [-2.689, -0.784, 12.873], [-6.895, -2.469, 12.881], [-2.366, 5.385, 12.879], [-4.204, 3.789, 13.203], [-2.257, 1.551, 13.23], [-1.928, 7.726, 13.244], [-6.461, -0.128, 13.239], [-4.519, -2.373, 13.236], [-6.029, 2.203, 13.542], [-4.088, -0.036, 13.554], [-6.352, -3.968, 13.56], [-1.819, 3.89, 13.568], [-3.764, 6.135, 13.565], [-2.667, 3.159, 14.92], [-4.609, 5.398, 14.917], [-6.871, 1.478, 14.914], [-4.93, -0.767, 14.916], [-0.721, 0.917, 14.921], [-6.436, 3.813, 15.248], [-6.762, -2.358, 15.255], [-2.555, -0.672, 15.252], [-2.232, 5.498, 15.254], [-4.499, 1.573, 15.247], [-4.065, 3.905, 15.594], [-4.386, -2.264, 15.598], [-1.794, 7.835, 15.597], [-6.329, -0.019, 15.595], [-2.12, 1.665, 15.597], [-4.908, 3.179, 16.947], [-5.231, -2.994, 16.946], [-2.64, 7.105, 16.948], [-7.174, -0.749, 16.946], [-2.964, 0.935, 16.946], [-0.589, 1.029, 17.289], [-2.527, 3.273, 17.284], [-4.797, -0.655, 17.283], [-4.468, 5.515, 17.282], [-6.741, 1.593, 17.283], [-6.307, 3.926, 17.626], [-6.631, -2.245, 17.623], [-2.42, -0.561, 17.624], [-2.097, 5.61, 17.626], [-4.366, 1.683, 17.621], [-7.153, 3.199, 18.982], [-0.998, 2.638, 18.98], [-3.268, -1.298, 18.97], [-2.936, 4.881, 18.983], [-5.214, 0.954, 18.972], [-2.829, 1.049, 19.315], [-4.773, 3.291, 19.323], [-7.049, -0.638, 19.323], [-5.099, -2.88, 19.313], [-2.503, 7.216, 19.316], [-0.456, 1.144, 19.662], [-2.396, 3.385, 19.662], [-4.67, -0.544, 19.645], [-4.338, 5.62, 19.657], [-6.612, 1.704, 19.658]]}}, {"contact_face": "(10-11)", "contact_strains_percent": [-0.5, -3.1], "area_angstrom2": 72.7, "formula": "B83O72Ti43Zn63", "electron_barrier_eV": -1.17, "hole_barrier_eV": 3.67, "interface_energy_J_per_m2": 0.8, "rough_electron_barrier_at_the_opposite_face_eV": 0.27, "depth_of_the_deepest_atom_whose_bonding_differs_from_the_bulks_angstrom": 5.7, "k_mesh": [4, 4, 1], "largest_force_eV_per_angstrom": 0.071, "relaxation_settled": true, "thickest_mixed_layer_angstrom": 0.5, "contact_atoms": 126, "contact_atoms_over_3.6_angstrom_from_the_semiconductors": 73, "structure_from_the_learned_potential": {"lattice_angstrom": [[-1.619, 8.415, 0.0], [-8.097, -2.805, 0.0], [2.737, -1.762, 36.434]], "species": ["B", "B", "B", "B", "B", "B", "Ti", "Ti", "Ti", "Ti", "Ti", "Ti", "B", "B", "B", "B", "B", "B", "B", "B", "B", "B", "B", "B", "Ti", "Ti", "Ti", "Ti", "Ti", "Ti", "B", "B", "B", "B", "B", "O", "O", "O", "O", "O", "O", "O", "O", "Zn", "Zn", "Zn", "Zn", "Zn", "Zn", "Zn", "O", "O", "O", "O", "O", "O", "O", "O", "Zn", "Zn", "Zn", "Zn", "Zn", "Zn", "Zn", "Zn", "O", "O", "O", "O", "O", "O", "O", "O", "Zn", "Zn", "Zn", "Zn", "Zn", "Zn", "Zn", "Zn", "O", "O", "O", "O", "O", "O", "O", "O", "Zn", "Zn", "Zn", "Zn", "Zn", "Zn", "Zn", "Zn", "O", "O", "O", "O", "O", "O", "O", "O", "Zn", "Zn", "Zn", "Zn", "Zn", "Zn", "Zn", "Zn", "O", "O", "O", "O", "O", "O", "O", "O", "Zn", "Zn", "Zn", "Zn", "Zn", "Zn", "Zn", "Zn", "O", "O", "O", "O", "O", "O", "O", "O", "Zn", "Zn", "Zn", "Zn", "Zn", "Zn", "Zn", "Zn", "Zn", "Zn", "Zn", "O", "O", "O", "O", "Zn", "O", "O", "Zn", "Zn", "O", "O", "Zn", "Zn", "Ti", "O", "O", "O", "O", "O", "O", "O", "O", "B", "B", "B", "B", "B", "B", "Ti", "Ti", "Ti", "Ti", "Ti", "Ti", "B", "B", "B", "B", "B", "B", "B", "B", "B", "B", "B", "B", "Ti", "Ti", "Ti", "Ti", "Ti", "Ti", "B", "B", "B", "B", "B", "B", "B", "B", "B", "B", "B", "B", "Ti", "Ti", "Ti", "Ti", "Ti", "Ti", "B", "B", "B", "B", "B", "B", "B", "B", "B", "B", "B", "B", "Ti", "Ti", "Ti", "Ti", "Ti", "Ti", "B", "B", "B", "B", "B", "B", "B", "B", "B", "B", "B", "B", "Ti", "Ti", "Ti", "Ti", "Ti", "Ti", "B", "B", "B", "B", "B", "B"], "cartesian_positions_angstrom": [[-6.575, 4.318, -15.04], [-2.51, 5.725, -15.046], [-4.676, 2.001, -15.04], [-2.783, -0.341, -15.03], [-8.73, 0.579, -15.02], [-6.842, -1.761, -15.01], [-4.269, 4.268, -14.745], [-6.437, 0.542, -14.71], [-8.328, 2.867, -14.69], [-2.376, 1.936, -14.68], [-6.157, 6.626, -14.677], [-2.11, 8.013, -14.673], [-3.86, 6.572, -14.355], [-6.035, 2.809, -14.353], [-1.998, 4.222, -14.353], [-4.129, 0.505, -14.337], [-8.192, -0.932, -14.316], [-7.914, 5.15, -14.317], [-4.682, 5.827, -13.117], [-5.0, -0.153, -13.069], [-6.874, 2.128, -13.006], [-2.831, 3.53, -12.999], [-0.973, 1.153, -12.965], [-8.779, 4.419, -12.952], [-6.443, 4.463, -12.657], [-8.603, 0.62, -12.655], [-4.594, 2.11, -12.633], [-6.626, -1.685, -12.597], [-2.473, 5.809, -12.584], [-2.792, -0.31, -12.501], [-4.211, 4.364, -12.414], [-6.283, 0.632, -12.316], [-1.945, 8.165, -12.202], [-8.165, 2.94, -12.198], [-2.254, 2.098, -12.113], [-4.994, 3.844, -11.34], [-7.092, -0.062, -11.32], [-6.96, 5.736, -11.174], [-1.578, 2.722, -10.879], [-1.643, 8.383, -10.732], [-8.002, 2.764, -10.71], [-2.868, 5.713, -10.702], [-3.101, -0.667, -10.644], [-5.208, 5.784, -10.151], [-6.121, 1.868, -10.228], [-3.712, 1.261, -10.199], [-8.056, 4.647, -9.995], [-1.591, 4.503, -9.992], [-8.243, -1.035, -9.932], [-3.025, 7.389, -9.758], [-4.899, 4.827, -8.389], [-3.265, 1.806, -8.32], [-6.47, 1.894, -8.293], [-8.1, 4.643, -8.096], [-1.618, 4.602, -8.088], [-8.084, -0.936, -8.071], [-4.852, -0.952, -8.17], [-3.188, 7.492, -7.9], [-4.843, 2.906, -7.696], [-6.385, 0.026, -7.558], [-6.485, 5.668, -7.478], [-3.316, -0.023, -7.48], [-8.065, 2.74, -7.495], [-3.278, 5.54, -7.472], [-1.706, 2.709, -7.484], [-9.642, 5.623, -7.348], [-6.475, 0.025, -5.576], [-8.086, 2.788, -5.545], [-3.252, 0.014, -5.518], [-4.852, 2.832, -5.693], [-6.474, 5.598, -5.529], [0.016, 0.011, -5.432], [-1.641, 2.788, -5.542], [-3.242, 5.589, -5.527], [-8.085, -0.895, -4.89], [-1.613, 4.662, -4.897], [-4.875, -0.935, -4.901], [-6.437, 1.884, -4.916], [-8.078, 4.648, -4.88], [-3.258, 7.474, -4.899], [-3.279, 1.881, -4.902], [-4.862, 4.653, -4.895], [-8.097, -0.935, -2.929], [-1.619, 4.675, -2.929], [-4.858, -0.935, -2.929], [-6.478, 1.87, -2.929], [-8.097, 4.675, -2.929], [-3.239, 7.48, -2.929], [-3.239, 1.87, -2.929], [-4.858, 4.675, -2.929], [-6.478, 0.0, -2.296], [-8.097, 2.805, -2.296], [-3.239, 0.0, -2.296], [-4.858, 2.805, -2.296], [-6.478, 5.61, -2.296], [0.0, 0.0, -2.296], [-1.619, 2.805, -2.296], [-3.239, 5.61, -2.296], [-6.478, 0.0, -0.316], [-8.097, 2.805, -0.316], [-3.239, 0.0, -0.316], [-4.858, 2.805, -0.316], [-6.478, 5.61, -0.316], [0.0, 0.0, -0.316], [-1.619, 2.805, -0.316], [-3.239, 5.61, -0.316], [-8.097, -0.935, 0.316], [-1.619, 4.675, 0.316], [-4.858, -0.935, 0.316], [-6.478, 1.87, 0.316], [-8.097, 4.675, 0.316], [-3.239, 7.48, 0.316], [-3.239, 1.87, 0.316], [-4.858, 4.675, 0.316], [-8.097, -0.935, 2.296], [-1.619, 4.675, 2.296], [-4.858, -0.935, 2.296], [-6.478, 1.87, 2.296], [-8.097, 4.675, 2.296], [-3.239, 7.48, 2.296], [-3.239, 1.87, 2.296], [-4.858, 4.675, 2.296], [-6.478, 0.0, 2.929], [-8.097, 2.805, 2.929], [-3.239, 0.0, 2.929], [-4.858, 2.805, 2.929], [-6.478, 5.61, 2.929], [0.0, 0.0, 2.929], [-1.619, 2.805, 2.929], [-3.239, 5.61, 2.929], [-6.46, 0.002, 4.942], [-8.122, 2.864, 4.959], [-3.194, -0.069, 4.906], [-4.896, 2.848, 4.891], [-6.48, 5.592, 4.917], [-0.012, -0.007, 4.987], [-1.612, 2.806, 5.068], [-3.237, 5.613, 4.951], [-8.037, -0.96, 5.446], [-1.624, 4.732, 5.432], [-4.824, -0.971, 5.498], [-6.494, 1.896, 5.457], [-8.077, 4.733, 5.606], [-3.23, 7.447, 5.644], [-3.357, 1.793, 5.346], [-4.867, 4.696, 5.572], [-6.312, 0.05, 7.99], [-1.763, 2.716, 7.412], [-8.03, 2.963, 8.044], [-3.376, 1.79, 7.32], [-4.826, 4.691, 7.533], [-4.804, -0.958, 7.465], [-8.059, 4.832, 7.639], [-6.361, 5.66, 8.298], [-3.204, 7.384, 7.662], [-6.545, 1.887, 7.417], [-4.875, 2.759, 8.095], [-3.202, -0.031, 8.159], [-8.127, -0.785, 7.984], [-1.533, 4.538, 8.042], [-0.033, 0.036, 8.27], [-3.257, 5.499, 8.398], [-8.519, 0.678, 9.705], [-5.646, 3.132, 9.813], [-3.749, 0.746, 9.83], [-6.456, 0.558, 10.024], [-8.138, 2.78, 10.111], [-1.911, 2.227, 10.167], [-9.883, 5.332, 10.216], [-5.899, 6.55, 10.112], [-3.785, 4.547, 10.228], [-2.956, 1.396, 10.8], [-4.834, 3.707, 10.795], [-2.658, 7.431, 11.147], [-6.703, 5.996, 11.178], [-7.016, -0.093, 11.202], [-8.913, 2.279, 11.232], [-4.646, -0.111, 11.441], [-6.566, 2.243, 11.444], [-8.458, 4.595, 11.583], [-4.408, 6.009, 11.549], [-0.609, 1.297, 11.588], [-2.51, 3.681, 11.6], [-6.413, -1.554, 11.836], [-2.106, 5.966, 11.882], [-2.34, -0.138, 11.854], [-6.153, 4.565, 11.896], [-4.215, 2.244, 11.878], [-8.292, 0.814, 11.949], [-5.07, 1.525, 13.174], [-3.19, -0.799, 13.201], [-6.956, 3.852, 13.217], [-7.22, -2.218, 13.232], [-1.042, 2.916, 13.249], [-2.937, 5.273, 13.228], [-4.681, 3.805, 13.541], [-2.79, 1.467, 13.539], [-6.828, 0.066, 13.576], [-8.726, 2.413, 13.592], [-6.562, 6.149, 13.584], [-2.514, 7.553, 13.587], [-4.547, 0.018, 13.88], [-6.429, 2.347, 13.887], [-8.316, 4.689, 13.915], [-8.582, -1.388, 13.927], [-4.28, 6.102, 13.911], [-2.382, 3.769, 13.935], [-7.251, 1.67, 15.274], [-9.144, 4.01, 15.286], [-3.215, 3.073, 15.274], [-1.32, 0.736, 15.281], [-5.1, 5.41, 15.277], [-5.364, -0.663, 15.272], [-2.812, 5.36, 15.615], [-3.08, -0.717, 15.607], [-6.854, 3.951, 15.611], [-4.966, 1.616, 15.599], [-7.125, -2.123, 15.618], [-0.92, 3.02, 15.613], [-8.612, 2.499, 15.96], [-2.408, 7.641, 15.963], [-4.571, 3.899, 15.95], [-2.681, 1.562, 15.948], [-6.456, 6.238, 15.957], [-6.724, 0.16, 15.953], [-1.345, 4.618, 17.316], [-3.236, 6.956, 17.319], [-5.395, 3.215, 17.316], [-3.506, 0.878, 17.312], [-7.282, 5.553, 17.319], [-7.551, -0.525, 17.314], [-4.994, 5.499, 17.656], [-5.263, -0.578, 17.654], [-9.041, 4.096, 17.659], [-7.152, 1.76, 17.654], [-1.215, 0.825, 17.653], [-3.106, 3.163, 17.651], [-2.706, 5.445, 17.998], [-2.976, -0.633, 17.996], [-6.753, 4.042, 18.0], [-4.864, 1.705, 17.994], [-7.022, -2.036, 17.998], [-8.912, 0.303, 17.992], [-3.534, 4.76, 19.358], [-3.803, -1.32, 19.357], [-7.577, 3.359, 19.366], [-5.689, 1.019, 19.358], [-7.846, -2.719, 19.362], [-1.644, 2.423, 19.345], [-7.177, 5.64, 19.706], [-7.445, -0.436, 19.688], [-3.13, 7.046, 19.699], [-1.241, 4.71, 19.693], [-3.401, 0.968, 19.687], [-5.289, 3.306, 19.701], [-4.89, 5.583, 20.046], [-5.163, -0.493, 20.039], [-8.937, 4.186, 20.047], [-7.045, 1.848, 20.038], [-1.11, 0.911, 20.029], [-3.005, 3.251, 20.032]]}, "structure_relaxed_in_r2scan": {"lattice_angstrom": [[-1.619, 8.415, 0.0], [-8.097, -2.805, 0.0], [2.716, -1.783, 36.438]], "species": ["B", "B", "B", "B", "B", "B", "Ti", "Ti", "Ti", "Ti", "Ti", "Ti", "B", "B", "B", "B", "B", "B", "B", "B", "B", "B", "B", "B", "Ti", "Ti", "Ti", "Ti", "Ti", "Ti", "B", "B", "B", "B", "B", "O", "O", "O", "O", "O", "O", "O", "O", "Zn", "Zn", "Zn", "Zn", "Zn", "Zn", "Zn", "O", "O", "O", "O", "O", "O", "O", "O", "Zn", "Zn", "Zn", "Zn", "Zn", "Zn", "Zn", "Zn", "O", "O", "O", "O", "O", "O", "O", "O", "Zn", "Zn", "Zn", "Zn", "Zn", "Zn", "Zn", "Zn", "O", "O", "O", "O", "O", "O", "O", "O", "Zn", "Zn", "Zn", "Zn", "Zn", "Zn", "Zn", "Zn", "O", "O", "O", "O", "O", "O", "O", "O", "Zn", "Zn", "Zn", "Zn", "Zn", "Zn", "Zn", "Zn", "O", "O", "O", "O", "O", "O", "O", "O", "Zn", "Zn", "Zn", "Zn", "Zn", "Zn", "Zn", "Zn", "O", "O", "O", "O", "O", "O", "O", "O", "Zn", "Zn", "Zn", "Zn", "Zn", "Zn", "Zn", "Zn", "Zn", "Zn", "Zn", "O", "O", "O", "O", "Zn", "O", "O", "Zn", "Zn", "O", "O", "Zn", "Zn", "Ti", "O", "O", "O", "O", "O", "O", "O", "O", "B", "B", "B", "B", "B", "B", "Ti", "Ti", "Ti", "Ti", "Ti", "Ti", "B", "B", "B", "B", "B", "B", "B", "B", "B", "B", "B", "B", "Ti", "Ti", "Ti", "Ti", "Ti", "Ti", "B", "B", "B", "B", "B", "B", "B", "B", "B", "B", "B", "B", "Ti", "Ti", "Ti", "Ti", "Ti", "Ti", "B", "B", "B", "B", "B", "B", "B", "B", "B", "B", "B", "B", "Ti", "Ti", "Ti", "Ti", "Ti", "Ti", "B", "B", "B", "B", "B", "B", "B", "B", "B", "B", "B", "B", "Ti", "Ti", "Ti", "Ti", "Ti", "Ti", "B", "B", "B", "B", "B", "B"], "cartesian_positions_angstrom": [[-6.568, 4.324, -15.037], [-2.505, 5.729, -15.041], [-4.667, 1.999, -15.046], [-2.777, -0.34, -15.031], [-8.72, 0.591, -15.005], [-6.832, -1.752, -15.006], [-4.266, 4.273, -14.73], [-6.425, 0.547, -14.695], [-8.328, 2.874, -14.68], [-2.369, 1.939, -14.685], [-6.152, 6.628, -14.69], [-2.113, 8.018, -14.665], [-3.868, 6.566, -14.372], [-6.027, 2.817, -14.344], [-1.996, 4.215, -14.345], [-4.133, 0.499, -14.36], [-8.188, -0.926, -14.313], [-7.91, 5.155, -14.316], [-4.682, 5.828, -13.128], [-4.993, -0.148, -13.087], [-6.863, 2.126, -13.005], [-2.837, 3.528, -13.011], [-0.979, 1.16, -12.972], [-8.77, 4.431, -12.965], [-6.447, 4.464, -12.658], [-8.589, 0.596, -12.632], [-4.588, 2.109, -12.648], [-6.596, -1.689, -12.61], [-2.485, 5.805, -12.615], [-2.811, -0.335, -12.538], [-4.195, 4.378, -12.39], [-6.249, 0.639, -12.267], [-1.928, 8.193, -12.203], [-8.165, 2.956, -12.219], [-2.28, 2.106, -12.093], [-4.983, 3.877, -11.323], [-7.081, -0.084, -11.326], [-6.964, 5.707, -11.155], [-1.542, 2.749, -10.879], [-1.65, 8.391, -10.723], [-8.05, 2.74, -10.732], [-2.852, 5.741, -10.7], [-3.117, -0.676, -10.635], [-5.194, 5.784, -10.179], [-6.139, 1.908, -10.243], [-3.731, 1.213, -10.237], [-8.09, 4.629, -10.016], [-1.649, 4.49, -9.98], [-8.212, -1.021, -9.95], [-3.043, 7.41, -9.762], [-4.896, 4.826, -8.377], [-3.261, 1.796, -8.33], [-6.476, 1.906, -8.291], [-8.112, 4.637, -8.108], [-1.633, 4.6, -8.07], [-8.083, -0.938, -8.079], [-4.865, -0.956, -8.104], [-3.191, 7.493, -7.891], [-4.832, 2.899, -7.723], [-6.396, 0.044, -7.559], [-6.487, 5.647, -7.486], [-3.316, -0.018, -7.482], [-8.076, 2.741, -7.501], [-3.286, 5.548, -7.47], [-1.708, 2.699, -7.494], [-9.643, 5.627, -7.358], [-6.481, 0.028, -5.562], [-8.088, 2.786, -5.542], [-3.252, 0.012, -5.506], [-4.85, 2.83, -5.697], [-6.475, 5.593, -5.521], [0.02, 0.01, -5.433], [-1.641, 2.783, -5.541], [-3.243, 5.59, -5.516], [-8.087, -0.896, -4.893], [-1.614, 4.658, -4.903], [-4.878, -0.937, -4.91], [-6.434, 1.889, -4.922], [-8.078, 4.646, -4.882], [-3.255, 7.477, -4.902], [-3.282, 1.882, -4.906], [-4.862, 4.649, -4.899], [-8.097, -0.935, -2.929], [-1.619, 4.675, -2.929], [-4.858, -0.935, -2.929], [-6.478, 1.87, -2.929], [-8.097, 4.675, -2.929], [-3.239, 7.48, -2.929], [-3.239, 1.87, -2.929], [-4.858, 4.675, -2.929], [-6.478, 0.0, -2.296], [-8.097, 2.805, -2.296], [-3.239, 0.0, -2.296], [-4.858, 2.805, -2.296], [-6.478, 5.61, -2.296], [0.0, 0.0, -2.296], [-1.619, 2.805, -2.296], [-3.239, 5.61, -2.296], [-6.478, 0.0, -0.316], [-8.097, 2.805, -0.316], [-3.239, 0.0, -0.316], [-4.858, 2.805, -0.316], [-6.478, 5.61, -0.316], [0.0, 0.0, -0.316], [-1.619, 2.805, -0.316], [-3.239, 5.61, -0.316], [-8.097, -0.935, 0.316], [-1.619, 4.675, 0.316], [-4.858, -0.935, 0.316], [-6.478, 1.87, 0.316], [-8.097, 4.675, 0.316], [-3.239, 7.48, 0.316], [-3.239, 1.87, 0.316], [-4.858, 4.675, 0.316], [-8.097, -0.935, 2.296], [-1.619, 4.675, 2.296], [-4.858, -0.935, 2.296], [-6.478, 1.87, 2.296], [-8.097, 4.675, 2.296], [-3.239, 7.48, 2.296], [-3.239, 1.87, 2.296], [-4.858, 4.675, 2.296], [-6.478, 0.0, 2.929], [-8.097, 2.805, 2.929], [-3.239, 0.0, 2.929], [-4.858, 2.805, 2.929], [-6.478, 5.61, 2.929], [0.0, 0.0, 2.929], [-1.619, 2.805, 2.929], [-3.239, 5.61, 2.929], [-6.449, 0.005, 4.932], [-8.114, 2.875, 4.949], [-3.186, -0.067, 4.9], [-4.905, 2.843, 4.886], [-6.479, 5.594, 4.911], [-0.006, -0.018, 4.972], [-1.611, 2.813, 5.067], [-3.251, 5.625, 4.939], [-8.03, -0.965, 5.395], [-1.623, 4.75, 5.376], [-4.815, -0.968, 5.503], [-6.504, 1.894, 5.491], [-8.071, 4.739, 5.631], [-3.224, 7.456, 5.669], [-3.363, 1.795, 5.36], [-4.866, 4.691, 5.575], [-6.298, 0.046, 8.032], [-1.694, 2.75, 7.357], [-8.014, 2.992, 8.11], [-3.336, 1.824, 7.33], [-4.822, 4.69, 7.537], [-4.788, -0.935, 7.469], [-8.046, 4.852, 7.662], [-6.336, 5.686, 8.295], [-3.187, 7.369, 7.692], [-6.55, 1.89, 7.451], [-4.858, 2.755, 8.104], [-3.174, -0.008, 8.152], [-8.112, -0.774, 8.079], [-1.5, 4.531, 8.138], [-0.027, 0.048, 8.306], [-3.242, 5.47, 8.397], [-8.528, 0.677, 9.726], [-5.634, 3.12, 9.819], [-3.735, 0.746, 9.825], [-6.444, 0.552, 10.067], [-8.137, 2.828, 10.169], [-1.905, 2.236, 10.225], [-9.875, 5.331, 10.261], [-5.924, 6.562, 10.14], [-3.788, 4.564, 10.261], [-2.971, 1.403, 10.799], [-4.844, 3.734, 10.79], [-2.653, 7.44, 11.171], [-6.714, 5.991, 11.18], [-7.014, -0.126, 11.215], [-8.946, 2.302, 11.241], [-4.657, -0.088, 11.436], [-6.548, 2.234, 11.448], [-8.447, 4.588, 11.605], [-4.412, 6.016, 11.584], [-0.616, 1.315, 11.627], [-2.502, 3.682, 11.632], [-6.405, -1.562, 11.884], [-2.117, 5.978, 11.926], [-2.337, -0.14, 11.879], [-6.149, 4.567, 11.91], [-4.216, 2.238, 11.897], [-8.289, 0.823, 11.975], [-5.067, 1.526, 13.191], [-3.189, -0.796, 13.214], [-6.951, 3.853, 13.23], [-7.222, -2.22, 13.252], [-1.037, 2.922, 13.271], [-2.931, 5.278, 13.254], [-4.671, 3.801, 13.563], [-2.792, 1.479, 13.571], [-6.827, 0.068, 13.594], [-8.722, 2.414, 13.612], [-6.555, 6.144, 13.597], [-2.518, 7.561, 13.603], [-4.546, 0.021, 13.895], [-6.427, 2.344, 13.9], [-8.313, 4.686, 13.937], [-8.582, -1.387, 13.951], [-4.281, 6.107, 13.936], [-2.383, 3.77, 13.954], [-7.254, 1.665, 15.282], [-9.148, 4.004, 15.298], [-3.22, 3.067, 15.284], [-1.326, 0.731, 15.295], [-5.102, 5.407, 15.291], [-5.368, -0.67, 15.277], [-2.816, 5.353, 15.638], [-3.086, -0.722, 15.624], [-6.856, 3.945, 15.622], [-4.97, 1.614, 15.609], [-7.128, -2.129, 15.638], [-0.922, 3.018, 15.628], [-8.614, 2.494, 15.974], [-2.414, 7.638, 15.978], [-4.574, 3.894, 15.968], [-2.686, 1.558, 15.97], [-6.459, 6.236, 15.974], [-6.725, 0.156, 15.97], [-1.351, 4.61, 17.325], [-3.244, 6.948, 17.328], [-5.399, 3.208, 17.329], [-3.512, 0.871, 17.326], [-7.288, 5.544, 17.328], [-7.557, -0.532, 17.324], [-5.0, 5.49, 17.67], [-5.269, -0.587, 17.671], [-9.042, 4.086, 17.667], [-7.157, 1.752, 17.672], [-1.222, 0.814, 17.668], [-3.115, 3.156, 17.668], [-2.713, 5.437, 18.006], [-2.982, -0.64, 18.011], [-6.757, 4.035, 18.013], [-4.871, 1.698, 18.008], [-7.028, -2.043, 18.01], [-8.918, 0.295, 18.006], [-3.543, 4.751, 19.366], [-3.811, -1.33, 19.37], [-7.585, 3.348, 19.375], [-5.698, 1.007, 19.366], [-7.857, -2.732, 19.367], [-1.653, 2.411, 19.355], [-7.189, 5.628, 19.722], [-7.453, -0.45, 19.698], [-3.138, 7.03, 19.714], [-1.253, 4.698, 19.705], [-3.414, 0.957, 19.696], [-5.3, 3.293, 19.725], [-4.901, 5.575, 20.06], [-5.171, -0.503, 20.057], [-8.946, 4.174, 20.058], [-7.054, 1.833, 20.05], [-1.123, 0.902, 20.04], [-3.014, 3.24, 20.047]]}}, {"contact_face": "(0001)", "contact_strains_percent": [-5.6, -5.6], "area_angstrom2": 63.6, "formula": "B72O64Ti45Zn55", "electron_barrier_eV": -0.64, "hole_barrier_eV": 3.14, "interface_energy_J_per_m2": -1.26, "rough_electron_barrier_at_the_opposite_face_eV": -0.22, "k_mesh": [4, 4, 1], "largest_force_eV_per_angstrom": 0.063, "relaxation_settled": true, "thickest_mixed_layer_angstrom": 1.5, "contact_atoms": 117, "contact_atoms_over_3.6_angstrom_from_the_semiconductors": 66, "structure_from_the_learned_potential": {"lattice_angstrom": [[-1.619, 8.415, 0.0], [-6.478, -5.61, 0.0], [-2.116, -3.721, 36.973]], "species": ["B", "B", "B", "B", "B", "B", "B", "B", "B", "B", "B", "B", "B", "B", "B", "B", "B", "B", "Ti", "Ti", "Ti", "Ti", "Ti", "Ti", "Ti", "Ti", "O", "O", "O", "O", "O", "O", "O", "Zn", "Zn", "Zn", "Zn", "Zn", "Zn", "O", "O", "O", "O", "O", "O", "O", "Zn", "Zn", "Zn", "Zn", "Zn", "Zn", "Zn", "O", "O", "O", "O", "O", "O", "O", "Zn", "Zn", "Zn", "Zn", "Zn", "Zn", "Zn", "O", "O", "O", "O", "O", "O", "O", "Zn", "Zn", "Zn", "Zn", "Zn", "Zn", "Zn", "O", "O", "O", "O", "O", "O", "O", "Zn", "Zn", "Zn", "Zn", "Zn", "Zn", "Zn", "O", "O", "O", "O", "O", "O", "O", "Zn", "Zn", "Zn", "Zn", "Zn", "Zn", "Zn", "O", "O", "O", "O", "O", "O", "O", "Zn", "Zn", "Zn", "Zn", "Zn", "Zn", "Zn", "Zn", "Zn", "Zn", "O", "O", "O", "O", "Zn", "O", "O", "O", "Zn", "Zn", "Zn", "Ti", "O", "O", "O", "O", "O", "O", "O", "O", "Ti", "Ti", "Ti", "Ti", "Ti", "Ti", "Ti", "Ti", "Ti", "B", "B", "B", "B", "B", "B", "B", "B", "B", "B", "B", "B", "B", "B", "B", "B", "B", "B", "Ti", "Ti", "Ti", "Ti", "Ti", "Ti", "Ti", "Ti", "Ti", "B", "B", "B", "B", "B", "B", "B", "B", "B", "B", "B", "B", "B", "B", "B", "B", "B", "B", "Ti", "Ti", "Ti", "Ti", "Ti", "Ti", "Ti", "Ti", "Ti", "B", "B", "B", "B", "B", "B", "B", "B", "B", "B", "B", "B", "B", "B", "B", "B", "B", "B", "Ti", "Ti", "Ti", "Ti", "Ti", "Ti", "Ti", "Ti", "Ti"], "cartesian_positions_angstrom": [[-4.82, -1.777, -14.092], [-8.07, 1.954, -14.08], [-7.533, -0.839, -14.077], [-3.208, 2.899, -14.072], [-2.66, 0.085, -14.067], [-5.364, 1.026, -14.071], [-6.99, -3.662, -14.055], [-3.742, 5.71, -14.059], [-3.739, 1.335, -14.039], [-5.903, 3.831, -14.044], [-6.451, 2.27, -14.045], [-1.052, 0.375, -14.042], [-3.185, -1.462, -14.03], [-5.364, -3.34, -14.029], [-5.907, -0.534, -14.031], [-1.59, 3.207, -14.017], [-4.281, 4.154, -14.018], [-2.142, 6.027, -14.013], [-3.728, -2.938, -12.422], [-6.422, -2.083, -12.43], [-4.272, -0.225, -12.414], [-7.56, 3.445, -12.443], [-2.148, 1.615, -12.415], [-4.815, 2.572, -12.426], [-6.991, 0.72, -12.422], [-2.672, 4.466, -12.365], [-4.849, -1.745, -11.215], [-3.218, 2.879, -11.187], [-7.468, -0.829, -11.212], [-7.964, 1.985, -11.114], [-2.726, 0.202, -11.111], [-5.328, 1.017, -11.099], [-3.852, 5.566, -11.075], [-1.613, -1.184, -10.261], [-6.555, -3.724, -10.195], [-4.884, 4.308, -10.0], [-6.415, 2.447, -9.976], [-6.316, -0.941, -9.666], [-3.649, 1.395, -9.87], [-1.636, -0.965, -8.305], [-6.483, -3.72, -8.254], [-4.99, -0.896, -8.222], [-6.5, 1.925, -8.119], [-4.79, 4.694, -8.125], [-1.441, 4.676, -8.212], [-3.28, 1.818, -8.075], [-3.088, 5.578, -7.597], [-1.635, 2.842, -7.553], [-4.84, -2.78, -7.556], [-0.09, 0.02, -7.529], [-3.271, -0.131, -7.528], [-6.5, 0.119, -7.315], [-4.862, 2.834, -7.41], [-4.856, -2.807, -5.593], [-6.479, 0.023, -5.418], [-3.242, -0.036, -5.58], [-4.852, 2.814, -5.485], [-0.024, 0.016, -5.579], [-1.63, 2.794, -5.585], [-3.214, 5.61, -5.614], [-6.482, -3.724, -4.902], [-1.644, 4.647, -4.884], [-4.85, -0.957, -4.878], [-6.503, 1.923, -4.866], [-1.617, -0.957, -4.896], [-3.228, 1.834, -4.898], [-4.838, 4.71, -4.901], [-6.478, -3.74, -2.929], [-1.619, 4.675, -2.929], [-4.858, -0.935, -2.929], [-6.478, 1.87, -2.929], [-1.619, -0.935, -2.929], [-3.239, 1.87, -2.929], [-4.858, 4.675, -2.929], [-4.858, -2.805, -2.296], [-6.478, 0.0, -2.296], [-3.239, 0.0, -2.296], [-4.858, 2.805, -2.296], [0.0, 0.0, -2.296], [-1.619, 2.805, -2.296], [-3.239, 5.61, -2.296], [-4.858, -2.805, -0.316], [-6.478, 0.0, -0.316], [-3.239, 0.0, -0.316], [-4.858, 2.805, -0.316], [0.0, 0.0, -0.316], [-1.619, 2.805, -0.316], [-3.239, 5.61, -0.316], [-6.478, -3.74, 0.316], [-1.619, 4.675, 0.316], [-4.858, -0.935, 0.316], [-6.478, 1.87, 0.316], [-1.619, -0.935, 0.316], [-3.239, 1.87, 0.316], [-4.858, 4.675, 0.316], [-6.478, -3.74, 2.296], [-1.619, 4.675, 2.296], [-4.858, -0.935, 2.296], [-6.478, 1.87, 2.296], [-1.619, -0.935, 2.296], [-3.239, 1.87, 2.296], [-4.858, 4.675, 2.296], [-4.858, -2.805, 2.929], [-6.478, 0.0, 2.929], [-3.239, 0.0, 2.929], [-4.858, 2.805, 2.929], [0.0, 0.0, 2.929], [-1.619, 2.805, 2.929], [-3.239, 5.61, 2.929], [-4.849, -2.849, 4.925], [-6.473, -0.033, 4.888], [-3.239, 0.036, 4.938], [-4.839, 2.771, 4.941], [-0.001, -0.036, 4.953], [-1.58, 2.836, 4.918], [-3.283, 5.669, 4.949], [-6.479, -3.769, 5.491], [-1.643, 4.713, 5.481], [-4.853, -0.964, 5.411], [-6.464, 1.821, 5.521], [-1.653, -0.889, 5.603], [-3.185, 1.907, 5.499], [-4.847, 4.643, 5.524], [-3.923, 0.477, 8.159], [-8.272, 1.215, 8.163], [-3.119, 3.85, 8.188], [-1.734, 4.914, 7.445], [-6.46, 1.459, 7.484], [-4.789, -1.046, 7.412], [-1.737, -0.534, 7.68], [-4.233, 6.648, 9.105], [-4.918, 4.464, 7.526], [-2.863, 1.968, 7.534], [-6.397, -3.839, 7.524], [-6.487, -0.555, 8.298], [-5.789, 2.977, 8.393], [-4.82, -2.837, 8.169], [-1.29, 1.331, 8.608], [-3.11, 0.979, 9.988], [-0.483, 0.137, 9.985], [-5.835, 2.013, 10.097], [-3.679, 3.83, 10.076], [-5.379, -0.808, 10.032], [-1.045, 2.827, 9.94], [-4.806, -3.638, 10.037], [-1.536, 5.773, 10.037], [-4.785, 0.726, 11.269], [-7.482, 1.672, 11.272], [-3.136, 5.381, 11.283], [-5.314, 3.548, 11.299], [-6.959, -1.147, 11.263], [-4.288, -2.081, 11.272], [-2.63, 2.596, 11.282], [-6.399, -3.94, 11.28], [-2.078, -0.187, 11.323], [-6.406, 0.419, 12.902], [-4.784, 5.098, 12.907], [-4.245, 2.288, 12.912], [-2.622, 6.962, 12.911], [-6.941, 3.227, 12.915], [-3.711, -0.518, 12.907], [-2.088, 4.158, 12.915], [-5.867, -2.384, 12.915], [-1.546, 1.351, 12.921], [-4.245, 6.653, 12.931], [-5.865, 1.978, 12.957], [-1.009, 2.911, 12.941], [-3.168, 1.041, 12.952], [-5.33, -0.827, 12.946], [-3.706, 3.848, 12.96], [-1.545, 5.716, 12.949], [-2.082, 8.522, 12.954], [-6.404, 4.787, 12.954], [-3.167, 5.409, 14.59], [-5.324, 3.539, 14.594], [-2.625, 2.6, 14.595], [-7.484, 1.666, 14.596], [-4.785, 0.729, 14.594], [-2.087, -0.206, 14.586], [-6.945, -1.139, 14.594], [-4.244, -2.071, 14.59], [-6.405, -3.942, 14.596], [-2.626, 6.964, 16.261], [-1.546, 5.718, 16.262], [-4.784, 5.095, 16.261], [-3.705, 3.849, 16.263], [-2.086, 4.16, 16.262], [-1.006, 2.913, 16.262], [-6.944, 3.225, 16.262], [-5.864, 1.978, 16.263], [-4.245, 2.29, 16.261], [-3.165, 1.043, 16.262], [-1.546, 1.354, 16.262], [-2.086, 8.523, 16.262], [-6.404, 0.42, 16.261], [-5.325, -0.827, 16.262], [-3.705, -0.516, 16.261], [-4.245, 6.653, 16.261], [-5.864, -2.385, 16.262], [-6.404, 4.784, 16.262], [-3.165, 5.407, 17.925], [-5.324, 3.537, 17.925], [-2.625, 2.602, 17.925], [-7.484, 1.666, 17.925], [-4.784, 0.731, 17.925], [-2.085, -0.204, 17.926], [-6.943, -1.138, 17.926], [-4.244, -2.072, 17.925], [-6.404, -3.943, 17.925], [-2.624, 6.964, 19.591], [-1.545, 5.719, 19.59], [-4.783, 5.095, 19.59], [-3.704, 3.849, 19.589], [-2.084, 4.161, 19.588], [-1.005, 2.914, 19.587], [-6.944, 3.225, 19.59], [-5.864, 1.978, 19.588], [-4.244, 2.29, 19.59], [-3.164, 1.043, 19.586], [-1.545, 1.355, 19.59], [-2.085, 8.522, 19.587], [-6.404, 0.42, 19.59], [-5.324, -0.826, 19.588], [-3.704, -0.515, 19.591], [-4.244, 6.653, 19.589], [-5.863, -2.384, 19.588], [-6.403, 4.784, 19.589], [-3.163, 5.407, 21.27], [-5.323, 3.535, 21.249], [-2.626, 2.602, 21.259], [-7.48, 1.665, 21.268], [-4.786, 0.735, 21.263], [-2.087, -0.206, 21.262], [-6.943, -1.133, 21.262], [-4.242, -2.073, 21.266], [-6.401, -3.941, 21.257]]}, "structure_relaxed_in_r2scan": {"lattice_angstrom": [[-1.619, 8.415, 0.0], [-6.478, -5.61, 0.0], [-2.155, -3.699, 36.897]], "species": ["B", "B", "B", "B", "B", "B", "B", "B", "B", "B", "B", "B", "B", "B", "B", "B", "B", "B", "Ti", "Ti", "Ti", "Ti", "Ti", "Ti", "Ti", "Ti", "O", "O", "O", "O", "O", "O", "O", "Zn", "Zn", "Zn", "Zn", "Zn", "Zn", "O", "O", "O", "O", "O", "O", "O", "Zn", "Zn", "Zn", "Zn", "Zn", "Zn", "Zn", "O", "O", "O", "O", "O", "O", "O", "Zn", "Zn", "Zn", "Zn", "Zn", "Zn", "Zn", "O", "O", "O", "O", "O", "O", "O", "Zn", "Zn", "Zn", "Zn", "Zn", "Zn", "Zn", "O", "O", "O", "O", "O", "O", "O", "Zn", "Zn", "Zn", "Zn", "Zn", "Zn", "Zn", "O", "O", "O", "O", "O", "O", "O", "Zn", "Zn", "Zn", "Zn", "Zn", "Zn", "Zn", "O", "O", "O", "O", "O", "O", "O", "Zn", "Zn", "Zn", "Zn", "Zn", "Zn", "Zn", "Zn", "Zn", "Zn", "O", "O", "O", "O", "Zn", "O", "O", "O", "Zn", "Zn", "Zn", "Ti", "O", "O", "O", "O", "O", "O", "O", "O", "Ti", "Ti", "Ti", "Ti", "Ti", "Ti", "Ti", "Ti", "Ti", "B", "B", "B", "B", "B", "B", "B", "B", "B", "B", "B", "B", "B", "B", "B", "B", "B", "B", "Ti", "Ti", "Ti", "Ti", "Ti", "Ti", "Ti", "Ti", "Ti", "B", "B", "B", "B", "B", "B", "B", "B", "B", "B", "B", "B", "B", "B", "B", "B", "B", "B", "Ti", "Ti", "Ti", "Ti", "Ti", "Ti", "Ti", "Ti", "Ti", "B", "B", "B", "B", "B", "B", "B", "B", "B", "B", "B", "B", "B", "B", "B", "B", "B", "B", "Ti", "Ti", "Ti", "Ti", "Ti", "Ti", "Ti", "Ti", "Ti"], "cartesian_positions_angstrom": [[-4.8, -1.79, -14.093], [-8.052, 1.939, -14.062], [-7.511, -0.851, -14.071], [-3.182, 2.887, -14.075], [-2.634, 0.065, -14.054], [-5.342, 1.012, -14.061], [-6.965, -3.67, -14.046], [-3.713, 5.696, -14.05], [-3.716, 1.321, -14.055], [-5.879, 3.819, -14.032], [-6.428, 2.257, -14.046], [-1.028, 0.368, -14.036], [-3.161, -1.478, -14.023], [-5.342, -3.353, -14.025], [-5.884, -0.544, -14.038], [-1.568, 3.197, -14.017], [-4.254, 4.14, -14.024], [-2.118, 6.015, -14.004], [-3.695, -2.963, -12.446], [-6.401, -2.088, -12.46], [-4.24, -0.237, -12.433], [-7.544, 3.424, -12.452], [-2.128, 1.594, -12.442], [-4.776, 2.553, -12.445], [-6.98, 0.704, -12.436], [-2.648, 4.459, -12.366], [-4.784, -1.771, -11.215], [-3.195, 2.863, -11.22], [-7.43, -0.83, -11.192], [-7.943, 2.006, -11.085], [-2.692, 0.198, -11.1], [-5.301, 0.986, -11.025], [-3.848, 5.533, -11.048], [-1.597, -1.212, -10.284], [-6.667, -3.701, -10.162], [-4.92, 4.333, -9.981], [-6.391, 2.453, -9.996], [-5.988, -0.805, -9.868], [-3.556, 1.437, -9.886], [-1.657, -0.949, -8.31], [-6.531, -3.725, -8.247], [-4.995, -0.892, -8.212], [-6.516, 1.925, -8.124], [-4.846, 4.71, -8.089], [-1.548, 4.691, -8.142], [-3.308, 1.824, -8.066], [-3.15, 5.603, -7.578], [-1.667, 2.871, -7.55], [-4.899, -2.777, -7.554], [-0.1, 0.012, -7.54], [-3.278, -0.116, -7.53], [-6.566, 0.082, -7.383], [-4.898, 2.837, -7.412], [-4.882, -2.8, -5.585], [-6.49, 0.026, -5.456], [-3.255, -0.029, -5.575], [-4.869, 2.818, -5.48], [-0.034, 0.017, -5.58], [-1.642, 2.795, -5.565], [-3.241, 5.623, -5.579], [-6.498, -3.726, -4.906], [-1.651, 4.661, -4.901], [-4.872, -0.944, -4.891], [-6.515, 1.911, -4.88], [-1.63, -0.943, -4.898], [-3.242, 1.844, -4.906], [-4.861, 4.714, -4.908], [-6.478, -3.74, -2.929], [-1.619, 4.675, -2.929], [-4.858, -0.935, -2.929], [-6.478, 1.87, -2.929], [-1.619, -0.935, -2.929], [-3.239, 1.87, -2.929], [-4.858, 4.675, -2.929], [-4.858, -2.805, -2.296], [-6.478, 0.0, -2.296], [-3.239, 0.0, -2.296], [-4.858, 2.805, -2.296], [0.0, 0.0, -2.296], [-1.619, 2.805, -2.296], [-3.239, 5.61, -2.296], [-4.858, -2.805, -0.316], [-6.478, 0.0, -0.316], [-3.239, 0.0, -0.316], [-4.858, 2.805, -0.316], [0.0, 0.0, -0.316], [-1.619, 2.805, -0.316], [-3.239, 5.61, -0.316], [-6.478, -3.74, 0.316], [-1.619, 4.675, 0.316], [-4.858, -0.935, 0.316], [-6.478, 1.87, 0.316], [-1.619, -0.935, 0.316], [-3.239, 1.87, 0.316], [-4.858, 4.675, 0.316], [-6.478, -3.74, 2.296], [-1.619, 4.675, 2.296], [-4.858, -0.935, 2.296], [-6.478, 1.87, 2.296], [-1.619, -0.935, 2.296], [-3.239, 1.87, 2.296], [-4.858, 4.675, 2.296], [-4.858, -2.805, 2.929], [-6.478, 0.0, 2.929], [-3.239, 0.0, 2.929], [-4.858, 2.805, 2.929], [0.0, 0.0, 2.929], [-1.619, 2.805, 2.929], [-3.239, 5.61, 2.929], [-4.841, -2.852, 4.93], [-6.437, -0.056, 4.89], [-3.205, 0.004, 4.938], [-4.803, 2.748, 4.922], [0.044, -0.05, 4.96], [-1.561, 2.802, 4.914], [-3.247, 5.644, 4.952], [-6.457, -3.786, 5.532], [-1.605, 4.681, 5.479], [-4.816, -0.971, 5.489], [-6.418, 1.801, 5.526], [-1.613, -0.909, 5.628], [-3.16, 1.87, 5.532], [-4.834, 4.625, 5.5], [-4.386, 0.768, 8.215], [-8.119, 1.085, 8.181], [-3.172, 3.851, 8.195], [-1.682, 4.81, 7.455], [-6.267, 1.424, 7.5], [-4.728, -1.048, 7.493], [-1.526, -0.583, 7.669], [-4.269, 6.893, 8.997], [-4.945, 4.386, 7.482], [-2.897, 1.923, 7.562], [-6.408, -3.788, 7.573], [-6.539, -0.982, 8.426], [-5.955, 3.06, 8.458], [-4.718, -2.851, 8.191], [-1.332, 1.31, 8.613], [-3.149, 0.971, 9.976], [-0.516, 0.179, 10.006], [-5.851, 2.029, 10.095], [-3.692, 3.848, 10.076], [-5.414, -0.809, 10.056], [-1.068, 2.835, 9.907], [-4.813, -3.634, 10.035], [-1.555, 5.79, 10.032], [-4.801, 0.743, 11.294], [-7.503, 1.69, 11.292], [-3.158, 5.396, 11.281], [-5.327, 3.56, 11.317], [-6.979, -1.129, 11.297], [-4.299, -2.072, 11.284], [-2.654, 2.607, 11.286], [-6.413, -3.926, 11.295], [-2.101, -0.162, 11.335], [-6.424, 0.434, 12.901], [-4.799, 5.111, 12.896], [-4.261, 2.302, 12.908], [-2.641, 6.976, 12.9], [-6.958, 3.241, 12.911], [-3.728, -0.506, 12.901], [-2.108, 4.172, 12.905], [-5.882, -2.371, 12.908], [-1.563, 1.366, 12.91], [-4.262, 6.666, 12.913], [-5.881, 1.992, 12.949], [-1.026, 2.925, 12.934], [-3.186, 1.053, 12.945], [-5.346, -0.813, 12.941], [-3.723, 3.861, 12.948], [-1.565, 5.732, 12.941], [-2.099, 8.535, 12.951], [-6.418, 4.799, 12.945], [-3.184, 5.42, 14.574], [-5.341, 3.55, 14.579], [-2.641, 2.613, 14.579], [-7.5, 1.678, 14.578], [-4.802, 0.741, 14.577], [-2.102, -0.195, 14.572], [-6.962, -1.128, 14.575], [-4.259, -2.06, 14.573], [-6.421, -3.93, 14.578], [-2.641, 6.975, 16.229], [-1.562, 5.728, 16.231], [-4.8, 5.106, 16.229], [-3.72, 3.859, 16.232], [-2.101, 4.171, 16.229], [-1.022, 2.924, 16.232], [-6.958, 3.236, 16.229], [-5.88, 1.988, 16.234], [-4.26, 2.3, 16.229], [-3.18, 1.054, 16.232], [-1.561, 1.365, 16.228], [-2.101, 8.534, 16.232], [-6.419, 0.431, 16.228], [-5.34, -0.816, 16.231], [-3.72, -0.504, 16.228], [-4.26, 6.664, 16.232], [-5.879, -2.374, 16.23], [-6.419, 4.794, 16.233], [-3.179, 5.417, 17.882], [-5.339, 3.547, 17.885], [-2.639, 2.612, 17.883], [-7.499, 1.676, 17.883], [-4.799, 0.741, 17.884], [-2.1, -0.193, 17.881], [-6.958, -1.127, 17.884], [-4.261, -2.062, 17.884], [-6.418, -3.933, 17.882], [-2.639, 6.974, 19.544], [-1.56, 5.728, 19.54], [-4.797, 5.105, 19.538], [-3.718, 3.858, 19.538], [-2.099, 4.17, 19.536], [-1.02, 2.924, 19.538], [-6.958, 3.234, 19.538], [-5.879, 1.987, 19.535], [-4.258, 2.299, 19.538], [-3.179, 1.053, 19.532], [-1.559, 1.365, 19.54], [-2.099, 8.532, 19.535], [-6.418, 0.43, 19.54], [-5.338, -0.817, 19.538], [-3.718, -0.505, 19.541], [-4.258, 6.662, 19.533], [-5.878, -2.374, 19.538], [-6.418, 4.793, 19.537], [-3.18, 5.416, 21.21], [-5.338, 3.545, 21.176], [-2.642, 2.611, 21.198], [-7.494, 1.676, 21.208], [-4.798, 0.746, 21.195], [-2.102, -0.198, 21.19], [-6.958, -1.125, 21.202], [-4.253, -2.066, 21.199], [-6.415, -3.934, 21.195]]}}], "notes_on_the_results": {"notes": ["in cells 2 and 3 one or more of the contact's atoms have at least four O neighbours, as in their oxide, which the mixed layer's thickness can miss; the barrier is that of this reacted interface", "in cells 1, 2 and 3 the two interfaces together hold much more O than the semiconductor's formula gives, as the search could add and remove atoms; a real contact with less O to draw on could have another barrier", "at electron barriers under 0.37 eV the Fermi level is inside r²SCAN's own conduction band, whose electrons may hold the barrier up", "a negative interface energy may mean that the two crystals gain by reacting, or may come from where a free chemical potential was put in its range. The barrier is that of the arrangements found, and another search could give a different one", "the search could add or remove atoms at the chemical potentials given, as if from a reservoir, and the interface energy includes what that gained; had the two crystals been their only source, with pure elements left over, the same cells would give 2.42 J/m², or less if those elements reacted in turn"]}, "run_times": ["structure search with the learned potential PET-MAD, 3 runs (221 to 261 atoms): 1,017 to 1,687 s each on 16 vCPUs (AMD EPYC).", "r²SCAN relaxation in our DFT code, 3 runs (221 to 261 atoms): 336 to 524 s each on 16 vCPUs (AMD EPYC).", "r²SCAN single point in our DFT code (221 atoms): 2,343 s on 16 vCPUs (Intel Xeon).", "r²SCAN single point in our DFT code (261 atoms): 248 s on 60 vCPUs (AMD EPYC).", "r²SCAN single point in our DFT code (236 atoms): 395 s on 16 vCPUs (AMD EPYC)."]}